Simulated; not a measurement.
{"formula": "Ca3Ge3V2O12", "space_group": "P-1", "property": "relaxed structure and formation energy", "method": {"name": "r²SCAN+U (U = 1 eV on V)", "program": "dft", "known_error": "On oxides and halides with a U in our tests, it missed measured formation enthalpies by 0.03 eV per atom and volumes by 1% on average. Its competing phases and elements may have used any of our builds. Put on one zero, their energies agreed within 0.13 meV per atom in nine of ten, but about one magnetic run in fifty ended in another state."}, "notes": ["A learned potential took the relaxation's first steps, and DFT finished it. No distortion of lower symmetry was looked for, except any that an order of spins or orbitals brings, so the crystal may be unstable against one.", "The hull is built from a list of measured and predicted phases of these elements, in the same method. Most of those were relaxed by a learned potential and then loosely by DFT, which in a few left the potential's cell as it was.", "The energies of the metals with a U, and of O₂, F₂ and Cl₂, each have a shift that is fitted to measured formation enthalpies.", "A label such as Ca1 counts that element's sites, in the structure's order.", "Our list of phases has no other structure of this formula, so none was compared.", "The relaxed crystal is itself among the listed phases, one from the Materials Project.", "In our tests on oxides, the gap in r²SCAN with a U missed measured ones by 0.5 eV on average, and was about as often too wide as too narrow.", "r²SCAN+U can choose the wrong magnetic order, or give one to a crystal that really has none.", "With a U, an order of the d orbitals can distort a crystal far more than it really does."], "caution": "Some of these results are doubtful; see the notes after them.", "values": {"formation_energy_eV_per_atom": -2.657, "energy_above_hull_meV_per_atom": 0, "band_gap_eV": 1.57, "gap_is_direct": true, "least_direct_gap_eV": 1.57, "density_g_per_cm3": 4.47, "volume_Å3_per_atom": 11.74, "magnetic_order": "ferrimagnetic", "kind_of_order_is_decided_in_this_method": true, "net_moment_μB_per_formula_unit": 0.0, "dimensions_of_bonding": 3, "is_polar": false, "nearest_neighbours_Å": {"Ge–O": 1.76, "V–O": 2.0, "Ca–O": 2.37}, "neighbours": {"Ca1, Ca2, Ca3, Ca4, Ca5 and Ca6": "8 O at 2.37 to 2.54 Å", "Ge1, Ge2, Ge3, Ge4, Ge5 and Ge6": "4 O at 1.76 to 1.77 Å [GeO₄ tetrahedron, angles 101 to 115°]", "V1, V2, V3, V4, V5, V6, V7 and V8": "6 O at 2.00 to 2.05 Å [VO₆ octahedron]", "O1, O2, O3, O4, O5, O6, O7, O8, O9, O10, O11, O12, O13, O14, O15, O16, O17, O18, O19, O20, O21, O22, O23 and O24": "1 Ge at 1.76 to 1.77 Å, 1 V at 2.00 to 2.05 Å (Ge–O–V 130 to 132°) and 2 Ca at 2.37 to 2.54 Å"}, "shortest_distances_of_other_pairs_Å": {"Ca–Ge": 3.07, "Ca–V": 3.43, "Ge–V": 3.44, "Ca–Ca": 3.76, "Ge–Ge": 3.77}, "lowest_mixture_of_other_formulas": [{"formula": "CaGeO3", "space_group": "I4_1/a", "share_of_atoms": 0.75, "formation_energy_eV_per_atom": -2.624, "structure_is_from": "the Materials Project"}, {"formula": "V2O3", "space_group": "C2/c", "share_of_atoms": 0.25, "formation_energy_eV_per_atom": -2.517, "structure_is_from": "the Materials Project"}], "energy_above_that_mixture_meV_per_atom": -60}, "structure": {"cell": {"a": 10.672, "b": 10.686, "c": 10.694, "alpha": 109.36, "beta": 109.54, "gamma": 109.45}, "sites": [["Ca", "2i", 0.1238, 0.2473, 0.3736], ["Ca", "2i", 0.1237, 0.375, 0.7495], ["Ca", "2i", 0.2503, 0.8739, 0.6253], ["Ca", "2i", 0.2514, 0.3759, 0.1256], ["Ca", "2i", 0.3754, 0.75, 0.1255], ["Ca", "2i", 0.3762, 0.126, 0.2513], ["Ge", "2i", 0.1247, 0.7498, 0.8753], ["Ge", "2i", 0.125, 0.8757, 0.251], ["Ge", "2i", 0.2503, 0.1247, 0.8753], ["Ge", "2i", 0.2498, 0.6252, 0.3752], ["Ge", "2i", 0.3751, 0.6248, 0.7496], ["Ge", "2i", 0.3757, 0.2502, 0.625], ["V", "1a", 0, 0, 0], ["V", "1b", 0, 0, 0.5], ["V", "1c", 0, 0.5, 0], ["V", "1d", 0.5, 0, 0], ["V", "1e", 0.5, 0.5, 0], ["V", "1f", 0.5, 0, 0.5], ["V", "1g", 0, 0.5, 0.5], ["V", "1h", 0.5, 0.5, 0.5], ["O", "2i", 0.0166, 0.2019, 0.1178], ["O", "2i", 0.0176, 0.3117, 0.8977], ["O", "2i", 0.0835, 0.701, 0.6858], ["O", "2i", 0.0847, 0.8834, 0.4003], ["O", "2i", 0.1002, 0.6191, 0.413], ["O", "2i", 0.1022, 0.9819, 0.688], ["O", "2i", 0.1183, 0.6016, 0.9168], ["O", "2i", 0.1206, 0.019, 0.2063], ["O", "2i", 0.1855, 0.4828, 0.6009], ["O", "2i", 0.1861, 0.2026, 0.5846], ["O", "2i", 0.2021, 0.1177, 0.0167], ["O", "2i", 0.202, 0.5839, 0.1855], ["O", "2i", 0.2966, 0.4826, 0.3816], ["O", "2i", 0.2985, 0.3141, 0.9159], ["O", "2i", 0.314, 0.8989, 0.0166], ["O", "2i", 0.3144, 0.9145, 0.2979], ["O", "2i", 0.3813, 0.5837, 0.8984], ["O", "2i", 0.3822, 0.2985, 0.4835], ["O", "2i", 0.4004, 0.0854, 0.8833], ["O", "2i", 0.3997, 0.8121, 0.5178], ["O", "2i", 0.4128, 0.8122, 0.795], ["O", "2i", 0.4146, 0.1001, 0.6168], ["O", "2i", 0.4816, 0.3811, 0.2944], ["O", "2i", 0.4818, 0.6022, 0.1873]], "relaxed_in": "r²SCAN+U (U = 1 eV on V)", "before_relaxation": {"source": "a calculated one from the Materials Project", "space_group": "Ia-3d", "cell": {"a": 12.5}, "sites": [["Ca", "24c", 0.125, 0, 0.25], ["Ge", "24d", 0.375, 0, 0.25], ["V", "16a", 0, 0, 0], ["O", "96h", 0.0338, 0.0509, 0.6525]]}}, "notes_on_the_results": {"notes": ["The crystal's structure is within 0.1 Å of space group Ia-3d.", "The crystal's relaxation began in space group Ia-3d with 80 atoms in the primitive cell, and didn't keep that symmetry.", "Through its 8 O, each Ca shares edges with 4 Ca, 2 Ge and 4 V, and corners with 4 Ge. Through its 4 O, each Ge shares edges with 2 Ca, and corners with 4 Ca and 4 V. Through its 6 O, each V shares edges with 6 Ca, and corners with 6 Ge.", "The formation energy is relative to fcc Ca, diamond Ge, V's fitted energy and O₂'s fitted energy.", "Its opposed V moments are equal, as in an antiferromagnet, and it counts as ferrimagnetic only because no symmetry relates their sites.", "Occupations of the d shells' natural orbitals, out of 1 for each spin, with U = 1 eV on V: V6, majority 0.99, 0.98, 0.25, 0.22, 0.13 and minority 0.21, 0.20, 0.10, 0.07 × 2; V2, majority 0.99, 0.98, 0.25, 0.22, 0.13 and minority 0.21, 0.20, 0.10, 0.07 × 2; V1, majority 0.99, 0.98, 0.25, 0.22, 0.13 and minority 0.21, 0.20, 0.10, 0.07 × 2; V3, majority 0.99, 0.98, 0.25, 0.22, 0.13 and minority 0.21, 0.20, 0.10, 0.07 × 2. Other sites are left out.", "The electrons with a U may settle in several states, and this is the lowest that a search found in this cell. The orbitals with a U have less symmetry than the starting structure, and the atoms were free to follow.", "The band gap is direct, at the zone-boundary point k = (−0.5, 0.5, 0.5). Both edges of the gap belong to the spin of the positive moments. Here k is in the reciprocal axes of the conventional cell."]}, "run_times": {"relaxation_and_ground_state": ["The learned potential PET-OMat, first guess at the structure, which DFT may not use (80 atoms): 10 s on 4 vCPUs (Intel Xeon).", "r²SCAN+U single point (80 atoms, 3×3×3 k-mesh, spin-polarised): 2.1 min on 16 vCPUs (Intel Xeon).", "r²SCAN+U search for the lowest filling of the orbitals (80 atoms, 2×2×2 k-mesh, spin-polarised, light settings): 21 min on 32 vCPUs (Intel Xeon).", "r²SCAN+U search for the lowest filling of the orbitals, 2 runs (80 atoms, 8 k-points, spin-polarised, light settings): 2.3 to 47 min each on 16 vCPUs (Intel Xeon).", "r²SCAN+U single point, 64 runs: from 20 s (80 atoms, 8 k-points, light settings) to 2.9 min (160 atoms, 4 k-points, spin-polarised, light settings) on 16 vCPUs, summing to 77 min.", "r²SCAN+U relaxation, 6 runs (80 atoms, spin-polarised): from 1.7 min (48 k-points, 2 steps) to 8.3 min (4×4×4 k-mesh, 3 steps) on 16 vCPUs, summing to 31 min.", "r²SCAN+U relaxation (160 atoms, 32 k-points, spin-polarised, 2 steps): 20 min on 32 vCPUs (Intel Xeon).", "r²SCAN+U single point with band energies, 2 runs (80 atoms, 4×4×4 k-mesh, spin-polarised): 4.4 min (bands at 29 k-points) and 8.7 min (bands at 36 k-points) on 16 vCPUs (Intel Xeon).", "Together these used 68 vCPU-hours."]}}